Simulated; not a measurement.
{"formula": "C12H16AgClN4O6", "space_group": "P-42_1c", "property": "effective masses", "method": {"name": "r²SCAN+rVV10 without spin–orbit coupling or phonons, as the bare bands' conductivity masses, averaged over each edge's carriers at 300 K", "program": "The DFT code and BoltzTraP2 26.3.1"}, "notes": ["A carrier's mass is the harmonic mean over directions.", "The distance to the next band is the least at one k-point, among the states within 0.1 eV of the edge.", "A density-of-states mass gives the effective density of states at 300 K, and can lie under the conductivity mass where a band isn't parabolic.", "Coordinates of k are in the reciprocal axes of the conventional cell.", "The remaining notes are on the crystal's structure and ground state.", "r²SCAN+rVV10 puts Cu's and Ag's filled d levels too high, so such a compound's gap is typically 0.6 to 1.1 eV too narrow, and can close."], "caution": "Some of these results are doubtful; see the notes after them.", "structure": {"cell": {"a": 8.8, "c": 10.937}, "sites": [["Ag", "2a", 0, 0, 0], ["C", "8e", 0.0848, 0.3993, 0.1251], ["C", "8e", 0.1578, 0.2474, 0.8], ["C", "8e", 0.1575, 0.2782, 0.2055], ["O", "4d", 0, 0.5, 0.1999], ["O", "8e", 0.0456, 0.8732, 0.4237], ["N", "8e", 0.1076, 0.1727, 0.8765], ["H", "8e", 0.0098, 0.3419, 0.0598], ["H", "8e", 0.0384, 0.3285, 0.5737], ["H", "8e", 0.0711, 0.2086, 0.2506], ["H", "8e", 0.2282, 0.2041, 0.1489], ["Cl", "2b", 0, 0, 0.5]], "relaxed_in": "r²SCAN+rVV10", "starting_structure": "a measured one from the Crystallography Open Database"}, "values": {"electron_mass_mₑ": 8.8, "electron_masses_by_direction_mₑ": {"in the ab plane": 6.6, "along c": 26}, "electron_density_of_states_mass_mₑ": 13, "effective_density_of_conduction_states_at_300_K_per_cm3": 1.2e+21, "conduction_bottom_at": "near k = (0.25, 0, 0.5)", "distance_to_the_next_conduction_band_eV": 0.0, "hole_mass_mₑ": 23, "hole_masses_by_direction_mₑ": {"in the ab plane": 19, "along c": 36}, "hole_density_of_states_mass_mₑ": 15, "effective_density_of_valence_states_at_300_K_per_cm3": 1.5e+21, "valence_top_at": "Γ", "distance_to_the_next_valence_band_eV": 0.0}, "ground_state": {"method": "r²SCAN+rVV10", "program": "dft", "energy_above_hull_meV_per_atom": 514, "magnetic_order": "none"}, "notes_on_the_results": {"notes": ["Two bands meet at the valence top, to within 5 meV.", "HSE06 puts the conduction bottom at Z, so the electrons' masses may differ from these.", "The remaining notes are on the crystal's structure and ground state.", "Its volume ends 9% smaller than in the measured structure from which it began. The calculation leaves out thermal and zero-point expansion."], "on_the_method": {"known_error": "We have no test on bands as narrow as its electrons' and holes', whose masses depend strongly on the functional, and whose real carriers often hop as small polarons."}}, "run_times": {"this_property": ["r²SCAN+rVV10 single point with band energies, 6 runs (80 atoms, 3×3×3 k-mesh): from 14 s (bands at 1 k-point) to 3.5 min (bands at 74 k-points) on 16 vCPUs, summing to 11 min.", "BoltzTraP2, band interpolation and Boltzmann transport (80 atoms, 24 bands, 172 irreducible k-points): 8 s on 4 vCPUs (Intel Xeon).", "Together these used 3.0 vCPU-hours."]}}